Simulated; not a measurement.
{"formula": "HgV4O10", "space_group": "C2/m", "property": "relaxed structure and formation energy", "method": {"name": "r²SCAN+U (U = 1 eV on V)", "program": "dft", "known_error": "On oxides and halides with a U in our tests, it missed measured formation enthalpies by 0.03 eV per atom and volumes by 1% on average. Its competing phases and elements may have used any of our builds. Put on one zero, their energies agreed within 0.13 meV per atom in nine of ten, but about one magnetic run in fifty ended in another state."}, "notes": ["A learned potential took the relaxation's first steps, and DFT finished it. No distortion of lower symmetry was looked for, except any that an order of spins or orbitals brings, so the crystal may be unstable against one.", "The values with spin–orbit coupling rest on a further run, with no atom moved and the spins started along c. All the others leave it out.", "The hull is built from a list of measured and predicted phases of these elements, in the same method. Most of those were relaxed by a learned potential and then loosely by DFT, which in a few left the potential's cell as it was.", "The energies of the metals with a U, and of O₂, F₂ and Cl₂, each have a shift that is fitted to measured formation enthalpies.", "The states at the Fermi level are averaged over about 0.1 eV.", "A label such as V1 counts that element's sites, in the structure's order.", "The formation energy is relative to solid Hg, V's fitted energy and O₂'s fitted energy.", "Our list of phases has no other structure of this formula, so none was compared.", "r²SCAN+U can choose the wrong magnetic order, or give one to a crystal that really has none.", "A U can give moments to a compound with one d electron that really has none, as it does the metal SrVO₃, and VO₂, whose ions really pair."], "caution": "Some of these results are doubtful; see the notes after them.", "structure": {"cell": {"a": 22.547, "b": 3.608, "c": 9.617, "beta": 92.05}, "sites": [["Hg", "4i", 0.0182, 0, 0.1262], ["V", "4i", 0.105, 0, 0.441], ["V", "4i", 0.2428, 0, 0.2693], ["V", "4i", 0.3124, 0, 0.9646], ["V", "4i", 0.3789, 0, 0.3007], ["O", "4i", 0.0433, 0, 0.3411], ["O", "4i", 0.1265, 0, 0.6456], ["O", "4i", 0.1619, 0, 0.3385], ["O", "4i", 0.2103, 0, 0.04], ["O", "4i", 0.2701, 0, 0.7808], ["O", "4i", 0.2808, 0, 0.4115], ["O", "4i", 0.3199, 0, 0.1672], ["O", "4i", 0.3805, 0, 0.926], ["O", "4i", 0.4002, 0, 0.5006], ["O", "4i", 0.4381, 0, 0.215]], "relaxed_in": "r²SCAN+U (U = 1 eV on V)", "before_relaxation": {"source": "a calculated one from the Materials Project", "space_group": "C2/m", "cell": {"a": 22.976, "b": 3.681, "c": 9.82, "beta": 92.26}, "sites": [["Hg", "4i", 0.0175, 0, 0.1269], ["V", "4i", 0.1053, 0, 0.4417], ["V", "4i", 0.2419, 0, 0.2666], ["V", "4i", 0.3119, 0, 0.9657], ["V", "4i", 0.3771, 0, 0.3026], ["O", "4i", 0.0434, 0, 0.341], ["O", "4i", 0.1264, 0, 0.6446], ["O", "4i", 0.162, 0, 0.339], ["O", "4i", 0.2104, 0, 0.04], ["O", "4i", 0.2712, 0, 0.7832], ["O", "4i", 0.2816, 0, 0.4085], ["O", "4i", 0.3193, 0, 0.1668], ["O", "4i", 0.3806, 0, 0.9296], ["O", "4i", 0.3997, 0, 0.5008], ["O", "4i", 0.4366, 0, 0.2162]]}}, "values": {"formation_energy_eV_per_atom": -2.152, "energy_above_hull_meV_per_atom": 3, "band_gap_eV": 0.0, "states_at_fermi_level_per_eV_per_atom": 0.08, "unenhanced_sommerfeld_coefficient_mJ_per_K2_per_mol_of_atoms": 0.18, "density_g_per_cm3": 4.79, "volume_Å3_per_atom": 13.03, "magnetic_order": "ferromagnetic", "kind_of_order_is_decided_in_this_method": false, "net_moment_μB_per_formula_unit": 1.0, "formation_energy_with_spin_orbit_eV_per_atom": -2.15, "band_gap_with_spin_orbit_eV": 0.0, "states_at_fermi_level_with_spin_orbit_per_eV_per_atom": 0.08, "dimensions_of_bonding": 3, "is_polar": false, "nearest_neighbours_Å": {"V–O": 1.59, "Hg–O": 2.12}, "neighbours": {"Hg": "3 O (1 at 2.12 and 2 at 2.71 Å) and 1 Hg at 2.53 Å [HgO₃, with angles of 81 and 83°; 2 more O at 2.97 Å]", "V1": "5 O (2 at 1.65 to 1.66 and 3 at 1.89 to 2.01 Å, the nearest two 108° apart) [distorted VO₅ square pyramid]", "V2 and V3": "6 O (1 at 1.59, 4 at 1.88 to 2.03 and 1 at 2.30 to 2.44 Å) [VO₆ octahedron, uneven bonds, angles 73 to 107°]", "V4": "5 O (1 at 1.59 and 4 at 1.82 to 1.96 Å) [distorted VO₅ square pyramid; 1 more O at 2.49 Å]", "O1": "1 V at 1.66 Å and 1 Hg at 2.12 Å (V–O–Hg 139°)", "O2, O5, O7 and O9": "3 V at 1.82 to 2.03 Å", "O3": "2 V at 1.65 and 1.96 Å (163° apart)", "O4": "4 V (2 at 1.88, 1 at 2.30 and 1 at 2.44 Å, the nearest two 148° apart)", "O6 and O8": "1 V at 1.59 Å", "O10": "1 V at 1.59 Å and 2 Hg at 2.71 Å"}, "shortest_distances_of_other_pairs_Å": {"V–V": 3.07, "Hg–V": 3.55}, "lowest_mixture_of_other_formulas": [{"formula": "V3O7", "space_group": "C2/c", "share_of_atoms": 0.667, "formation_energy_eV_per_atom": -2.347, "structure_is_from": "the Materials Project"}, {"formula": "HgVO3", "space_group": "P-1", "share_of_atoms": 0.333, "formation_energy_eV_per_atom": -1.771, "structure_is_from": "the Materials Project"}], "energy_above_that_mixture_meV_per_atom": 3}, "notes_on_the_results": {"notes": ["Through its 3 O, Hg shares corners with 2 Hg (Hg–O–Hg 83°) and 3 V. Through its 5 to 6 O, each V shares edges with 2 to 5 V, and corners with 0 to 2 Hg and 3 to 4 V (V–O–V 106 to 163°).", "The magnetic order is undecided, since the lowest states are too close to rank with confidence.", "Occupations of the d shells' natural orbitals, out of 1 for each spin, with U = 1 eV on V: V1, majority 0.36, 0.34 × 2, 0.31, 0.27 and minority 0.36, 0.34, 0.31, 0.29, 0.26; V2, majority 0.64, 0.39, 0.32, 0.30, 0.28 and minority 0.36, 0.28, 0.27, 0.25, 0.13; V3, majority 0.53, 0.39, 0.32, 0.31, 0.30 and minority 0.36, 0.30, 0.29, 0.28, 0.14; V4, majority 0.39, 0.38, 0.32 × 2, 0.30 and minority 0.37, 0.32, 0.31, 0.30, 0.19.", "The electrons with a U may settle in several states, and this is the lowest that a search found in this cell.", "Its Fermi level lies about 0.8 eV above a gap of about 0.7 eV, with 2 electrons between them for every 30 atoms.", "The crystal comes out as a metal with its U, which suits insulators: a U favours moments, and an order of charges or orbitals that would open a gap can be missed."]}, "run_times": {"relaxation_and_ground_state": ["The learned potential PET-OMat, first guess at the structure, which DFT may not use (30 atoms): 17 s on 4 vCPUs (AMD EPYC).", "r²SCAN+U single point, 22 runs: from 9 s (30 atoms, 25 k-points, spin-polarised, light settings) to 2.5 min (30 atoms, 320 k-points, spin-polarised) on 16 vCPUs (AMD EPYC), summing to 16 min.", "r²SCAN+U search for the lowest filling of the orbitals, 2 runs (30 atoms, 10 k-points, spin-polarised, light settings): 48 s to 5.2 min each on 4 vCPUs (AMD EPYC).", "r²SCAN+U relaxation, 8 runs (spin-polarised): from 70 s (30 atoms, 120 k-points, 7 steps) to 6.9 min (60 atoms, 54 k-points, 14 steps) on 16 vCPUs (AMD EPYC), summing to 26 min.", "r²SCAN+U single point with band energies, 2 runs (30 atoms, 320 k-points, spin-polarised): 79 s (bands at 43 k-points) and 1.8 min (bands at 177 k-points) on 16 vCPUs (AMD EPYC).", "r²SCAN+U single point with density of states (30 atoms, 60 k-points, 480-point k-mesh for the density of states, spin-polarised): 52 s on 16 vCPUs (AMD EPYC).", "r²SCAN+U+SOC single point with density of states (30 atoms, 60 k-points, 480-point k-mesh for the density of states): 2.8 min on 16 vCPUs (AMD EPYC).", "Together these used 14 vCPU-hours."]}}